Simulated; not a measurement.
{"formula": "TlAgTe", "space_group": "Pnma", "property": "surface energy and band edges", "of": {"face": "(1 0 0)", "termination": "Tl, with Ag at 1.31 Å beneath it as cut"}, "method": {"name": "r²SCAN+rVV10 on a slab, with HSE06 for the band edges that are marked so", "program": "dft", "known_error": "In our tests on ten faces, ionisation energies were on average 0.4 eV off in HSE06 and 0.8 in r²SCAN, and up to 1.1 and 1.7 too low (MgO), and seven faces' affinities 0.3 and 0.4 eV off on average, and up to 0.9 and 1.2; the surface energy is untested."}, "notes": ["The cut breaks 15.7 Tl–Te (3.46 to 3.60 Å) and 5.2 Ag–Te (3.04 Å) bonds per nm², besides 5.2 Tl–Ag (3.55 Å) and 5.2 Tl–Tl (3.69 Å) contacts, for the two new faces together.", "The slab is bare and stoichiometric. A learned potential (PET-OMat) chose its cut and starting positions, from which r²SCAN+rVV10 relaxed it, with its middle held. A reconstruction may have been missed.", "The remaining notes are on the crystal's structure and ground state.", "r²SCAN+rVV10 puts Cu's and Ag's filled d levels too high, so such a compound's gap is typically 0.6 to 1.1 eV too narrow, and can close.", "With spin–orbit coupling a gap in r²SCAN+rVV10 is usually too narrow, so it needn't be nearer the real one than the gap without."], "structure": {"cell": {"a": 8.696, "b": 4.885, "c": 7.823}, "sites": [["Tl", "4c", 0.0144, 0.25, 0.1761], ["Ag", "4c", 0.335, 0.25, 0.916], ["Te", "4c", 0.1842, 0.25, 0.6013]], "relaxed_in": "r²SCAN+rVV10", "starting_structure": "a measured one from the Crystallography Open Database", "slab": {"atoms": 36, "thickness_A": 26.1, "surface_cell": {"a": 4.88, "b": 7.82, "gamma": 90.0}}}, "values": {"surface_energy_J_per_m2": 0.39, "ionisation_energy_eV": 4.32, "electron_affinity_eV": 3.48, "ionisation_energy_hse06_eV": 4.46, "electron_affinity_hse06_eV": 3.37, "gap_at_face_eV": 0.84, "tensile_surface_stress_averaged_over_directions_N_per_m": 0.5, "outer_atoms_move_out_from_slab_middle_A": {"Tl": -0.39}}, "ground_state": {"method": "r²SCAN+rVV10", "program": "dft", "energy_above_hull_meV_per_atom": 0, "magnetic_order": "none"}, "notes_on_the_results": {"notes": ["The values leave out spin–orbit coupling, which takes the crystal's gap from 0.84 to 0.59 eV, and can move both band edges.", "Another cut of this face gives 0.5 J/m²."]}, "run_times": {"this_property": ["The learned potential PET-OMat, first guess at the structure, which DFT may not use (12 atoms): 8 s on 4 vCPUs (Intel Xeon).", "The learned potential PET-OMat, screening and relaxations of candidate slabs, 3 runs (at most 128 atoms): from 34 s (1 face) to 7.8 min (14 faces) on 16 vCPUs, summing to 9.3 min.", "r²SCAN+rVV10 relaxation in a fixed cell, 7 runs (cell with vacuum): from 13 s (24 atoms, 15 k-points, 6 steps) to 1.7 min (36 atoms, 15 k-points, 7 steps) on 16 vCPUs, summing to 6.3 min.", "r²SCAN+rVV10 relaxation in a fixed cell, 2 runs (24 atoms, cell with vacuum): 97 s (10 k-points, 6 steps) and 2.0 min (15 k-points, 9 steps) on 4 vCPUs (Intel Xeon).", "r²SCAN+rVV10 single point, 9 runs: from 15 s (12 atoms, 108 k-points) to 56 s (24 atoms, 8 k-points, cell with vacuum) on 4 vCPUs, summing to 5.9 min.", "r²SCAN+rVV10 single point, 7 runs (cell with vacuum): from 30 s (24 atoms, 12 k-points) to 78 s (36 atoms, 24 k-points) on 16 vCPUs (Intel Xeon), summing to 5.1 min.", "r²SCAN+rVV10 single point with band energies, 4 runs (36 atoms, cell with vacuum): from 44 s (18 k-points, bands at 18 k-points) to 2.7 min (24 k-points, bands at 22 k-points) on 16 vCPUs, summing to 7.5 min.", "r²SCAN+rVV10 single point with band energies, 2 runs (12 atoms, bands at 1 k-point): 17 s (54 k-points) and 18 s (72 k-points) on 4 vCPUs (Intel Xeon).", "HSE06 single point with band energies (12 atoms, 54 k-points, bands at 9 k-points): 52 s on 16 vCPUs (Intel Xeon).", "HSE06 single point (12 atoms, 54 k-points): 2.4 min on 16 vCPUs (AMD EPYC).", "HSE06 single point, 4 runs (24 atoms, cell with vacuum): from 2.0 min (8 k-points) to 5.4 min (12 k-points) on 16 vCPUs (Intel Xeon), summing to 12 min.", "Together these used 12 vCPU-hours.", "These runs were for 5 cuts of its faces together."]}}